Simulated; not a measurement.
{"formula": "Co3CrSe4", "space_group": "P-43m", "property": "magnetic ordering temperature, exchange couplings and magnons", "method": {"name": "r²SCAN linear response, with a classical Monte Carlo", "program": "The DFT code and UppASD 6.0.2", "known_error": "On insulators it came within a fifth of the measured ordering temperature for 10 of 16 in our first test, but within a quarter for only 3 of 11 in a second, where it gave 0.5 to 5 times the measured one."}, "notes": ["These values belong to the calculated collinear order, which may well not be the real one, and another order would have others.", "The spins are turned slightly, with all the electrons free to relax, and the energy is mapped on E = −Σ J e·e over pairs of unit vectors, so a positive J favours parallel spins.", "The response is on a k-mesh of 90 points, with 172 empty bands and a smearing of 0.05 eV.", "The model leaves out anisotropy, which can hold a collinear order against a small gain.", "The Curie–Weiss temperature is much rougher than an ordering temperature, and can have the wrong sign where couplings compete.", "A coupling's neighbours are the number of such pairs that an atom of its first site has, on average.", "For Cr, Mn, Fe and Ni, r²SCAN's couplings are about 1.1 to 1.7 times too strong (judging by Alaei et al., arXiv:2504.15764). Classical spins order too low, which partly hides that in the temperature.", "The remaining notes are on the crystal's structure and ground state.", "r²SCAN's large moments can open a gap in a chalcogenide or pnictide of Fe, Co or Ni that is really a metal, as FeSe is, though a real gap may also be over twice as wide.", "r²SCAN can choose the wrong magnetic order, or give one to a crystal that really has none.", "r²SCAN puts the magnetic metals Cr, Fe and Co too low in energy beside many of their compounds, so this crystal's energy above the hull may be too high."], "caution": "Some of these results are doubtful; see the notes after them.", "values": {"neel_temperature_K": null, "mean_field_temperature_K": null, "curie_weiss_temperature_K": -1330, "model_keeps_the_order": false, "magnon_bandwidth_meV": null, "mean_spins_with_what_they_induce_μB": {"Co": 2.31, "Cr": 2.72}, "chief_couplings": [{"pair": "Co–Cr", "distance_Å": 2.75, "neighbours": 0.333, "spins": "opposed", "J_meV": -173.0}, {"pair": "Co–Cr", "distance_Å": 2.75, "neighbours": 1, "spins": "opposed", "J_meV": -119.9}, {"pair": "Co–Cr", "distance_Å": 2.75, "neighbours": 0.667, "spins": "parallel", "J_meV": -9.0}, {"pair": "Co–Cr", "distance_Å": 6.15, "neighbours": 8, "spins": "33% opposed", "J_meV": {"from": -0.7, "to": 3.4}}, {"pair": "Co–Co", "distance_Å": 3.89, "neighbours": 8, "spins": "half opposed", "J_meV": {"from": -35.1, "to": 3.8}}, {"pair": "Cr–Cr", "distance_Å": 5.5, "neighbours": 2, "spins": "parallel", "J_meV": -16.5}, {"pair": "Cr–Cr", "distance_Å": 5.5, "neighbours": 4, "spins": "opposed", "J_meV": -10.8}]}, "structure": {"cell": {"a": 5.505}, "sites": [["Co", "3c", 0, 0.5, 0.5], ["Cr", "1b", 0.5, 0.5, 0.5], ["Se", "4e", 0.2465, 0.2465, 0.2465]], "relaxed_in": "r²SCAN", "starting_structure": "a calculated one from the Alexandria database"}, "ground_state": {"method": "r²SCAN", "program": "dft", "energy_above_hull_meV_per_atom": 123, "magnetic_order": "antiferromagnetic"}, "notes_on_the_results": {"notes": ["In this calculation it is an insulator, with a gap of 0.25 eV. That is judged on a k-mesh, between whose points so narrow a gap may close. The moment on Se (0.13 μB) counts as induced, and not as a spin.", "All of one atom's couplings add up to: Co +147, Cr +538 meV. In such a sum each counts as positive where it favours this order. The model fades them out between 7 and 14 Å, and each sum is of the faded ones, though the chief couplings are given whole. Pairs that the crystal's symmetry relates have different couplings in this order, which no Heisenberg model on a rigid lattice would give. One cause may be that the order strains the cell, so that the pairs' lengths differ from those listed by up to 0.12 Å. The couplings are therefore averaged, and then add up to: Co +66.8, Cr +222 meV. In the model, parallel spins lie 215 meV per spin above this order, with the structure held.", "Cooled in UppASD, the model ends in a spiral or canted state, 42 meV per spin below this order. That gain is 44.6% of the cooled state's energy. In that state the Co–Cr pairs at 2.75 Å that are parallel in this order have a mean cosine of −0.80, and the Co–Co pairs at 3.89 Å that are opposed in this order have a mean cosine of +0.51. That is for the averaged couplings. With those that were calculated, a small turn lowers this order's energy.", "In a classical Monte Carlo (UppASD) the cooled state orders at 146 K, against 881 K in mean field. Since that state isn't the collinear order that was calculated, neither of its temperatures is given as a value. Couplings from small turns may not hold so far from the calculated order, so they suggest only that turning some spins would lower it.", "With the same couplings, quantum spins that all had one S would have mean-field and Curie–Weiss temperatures (S + 1)/S times as large as these classical ones. But the model's moments differ in size, and if the real spins do too, no such factor holds.", "The remaining notes are on the crystal's structure and ground state.", "In its magnetic order, a distortion strains the crystal by up to 2.1% and shifts atoms by up to 0.05 Å, which is averaged out in the structure that is given."]}, "run_times": {"this_property": ["r²SCAN single point (16 atoms, 48 k-points, spin-polarised, light settings): 36 s on 4 vCPUs (AMD EPYC).", "r²SCAN single point with exchange couplings (16 atoms, 90 k-points, spin-polarised): 32 min on 16 vCPUs (AMD EPYC).", "UppASD, classical Heisenberg Monte Carlo temperature scan with the model's ground state (8 spins and 1,128 couplings per cell, supercells of some thousands of spins): 60 s on 16 vCPUs (AMD EPYC).", "Together these used 8.7 vCPU-hours."]}}